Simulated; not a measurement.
{"formula": "Ba2LaCu3O7", "space_group": "Pmmm", "property": "surface energy and work function", "of": {"face": "(1 0 0)", "terminations": ["Ba2LaO2, with Cu3O5 at 1.94 Å beneath it as cut", "Cu3O5, with Ba2LaO2 at 1.94 Å beneath it as cut"]}, "method": {"name": "r²SCAN on a slab", "program": "dft", "known_error": "In our r²SCAN tests on four faces of Fe and Ni, work functions were 0.25 to 1.0 eV too low, and Fe's mean surface energy matched measurement; other magnets' are untested."}, "notes": ["The slab was started in the crystal's magnetic order, and no other was tried at the face.", "The surface stress is rough: in our test on one face of a metal, it went from 0.8 to 1.9 N/m with the mesh and the thickness.", "The moments are sizes, for each element's outermost atoms, however deep those lie. Each is within a sphere whose radius is about 0.4 of its atom's shortest bond, so a change in that bond at the face changes the value by that alone.", "The cut breaks 17.4 Ba–O (2.77 to 2.94 Å), 4.3 Cu–O (1.96 Å) and 4.3 La–O (2.50 Å) bonds per nm², for the two new faces together.", "The slab's two sides differ, so its energy and stress are their means, and any pair of numbers is in the order of the terminations.", "The slab is bare and stoichiometric. A learned potential (PET-OMat) chose its cut and starting positions, from which r²SCAN relaxed it, with its middle held. A reconstruction may have been missed, and no other thickness was tried.", "The remaining notes are on the crystal's structure and ground state.", "Without a U, r²SCAN can turn an insulating oxide or halide with moments into a metal.", "r²SCAN can give a metal moments that are too large, or that the real one lacks, and can choose the wrong order."], "caution": "The crystal's structure or ground state is in some doubt; see the notes after the results.", "structure": {"cell": {"a": 3.888, "b": 3.912, "c": 11.781}, "sites": [["Ba", "2q", 0, 0, 0.3214], ["La", "1a", 0, 0, 0], ["Cu", "1h", 0.5, 0.5, 0.5], ["Cu", "2t", 0.5, 0.5, 0.1566], ["O", "1d", 0.5, 0, 0.5], ["O", "2r", 0, 0.5, 0.1347], ["O", "2s", 0.5, 0, 0.1337], ["O", "2t", 0.5, 0.5, 0.3436]], "relaxed_in": "r²SCAN", "starting_structure": "a calculated one from the Materials Project", "slab": {"atoms": 78, "thickness_A": 11.7, "surface_cell": {"a": 7.82, "b": 12.41, "gamma": 108.4}}}, "values": {"mean_surface_energy_J_per_m2": 1.3, "work_function_eV": [1.3, 6.26], "mean_tensile_surface_stress_averaged_over_directions_N_per_m": 1.2, "outer_atoms_move_out_from_slab_middle_A": [{"La": -0.02, "Ba": -0.22, "O": 0.14}, {"O": {"least": -0.28, "greatest": -0.03}, "Cu": {"least": -0.03, "greatest": 0.07}}], "moment_within_spheres_of_topmost_atoms_μB": [{"Cu": 0.42}, {"Cu": {"least": 0.02, "greatest": 0.53}}], "their_moment_within_spheres_in_the_crystal_μB": [{"Cu": {"least": 0.02, "greatest": 0.43}}, {"Cu": {"least": 0.02, "greatest": 0.43}}]}, "ground_state": {"method": "r²SCAN", "program": "dft", "energy_above_hull_meV_per_atom": 5, "magnetic_order": "antiferromagnetic"}, "notes_on_the_results": {"notes": ["The remaining notes are on the crystal's structure and ground state.", "Learned potentials relaxed some other structures of this formula and put them higher, and DFT didn't calculate them, so one may still be lower."]}, "run_times": {"this_property": ["The learned potential PET-OMat, first guess at the structure, which DFT may not use (26 atoms): 15 s on 4 vCPUs (Intel Xeon).", "The learned potential PET-OMat, screening and relaxations of candidate slabs, 4 runs: from 41 s (at most 96 atoms, 1 face) to 2.8 min (at most 140 atoms, 6 faces) on 16 vCPUs, summing to 6.6 min.", "r²SCAN relaxation in a fixed cell, 4 runs (spin-polarised, cell with vacuum): from 32 s (26 atoms, 49 k-points, 4 steps) to 3.5 min (78 atoms, 15 k-points, 8 steps) on 16 vCPUs (AMD EPYC), summing to 8.1 min.", "r²SCAN single point, 6 runs (spin-polarised): from 41 s (26 atoms, 100 k-points, cell with vacuum) to 4.0 min (78 atoms, 49 k-points, cell with vacuum) on 16 vCPUs (AMD EPYC), summing to 15 min.", "r²SCAN single point with band energies (78 atoms, 49 k-points, bands at 15 k-points, spin-polarised, cell with vacuum): 3.8 min on 16 vCPUs (AMD EPYC).", "Together these used 8.9 vCPU-hours.", "These runs were for 3 cuts of its faces together."]}}